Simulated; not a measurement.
{"formula": "Sr6MnO8", "space_group": "Fm-3m", "property": "altermagnetism and spin splitting", "method": {"name": "r²SCAN+U (U = 1.7 eV on Mn)", "program": "dft", "known_error": "Its classing of a given order agreed with a second analysis for all 137 antiferromagnets in our tests, so it is as sure as the calculated order and structure."}, "notes": ["The remaining notes are on the crystal's structure and ground state.", "In our tests on oxides, the gap in r²SCAN with a U missed measured ones by 0.5 eV on average, and was about as often too wide as too narrow.", "r²SCAN+U can choose the wrong magnetic order, or give one to a crystal that really has none."], "values": {"is_altermagnet": false, "largest_spin_moment_within_a_sphere_μB": 2.86}, "structure": {"cell": {"a": 9.996}, "sites": [["Sr", "24d", 0, 0.25, 0.25], ["Mn", "4a", 0, 0, 0], ["O", "8c", 0.25, 0.25, 0.25], ["O", "24e", 0.201, 0, 0]], "relaxed_in": "r²SCAN+U (U = 1.7 eV on Mn)", "starting_structure": "a guess, made by putting other elements into another crystal's structure, and relaxing or resizing it with learned potentials"}, "ground_state": {"method": "r²SCAN+U", "program": "dft", "energy_above_hull_meV_per_atom": 98, "magnetic_order": "antiferromagnetic"}, "notes_on_the_results": {"notes": ["In the calculated order, spins are opposed in 2/3 of the Mn–Mn pairs at 7.07 Å and in none at 10.00 Å. The real crystal's pattern can be another.", "It isn't an altermagnet, since a translation takes one spin's atoms to the other's, which makes the two spins' bands the same at every k-point. None of the orders that were searched is one.", "The remaining notes are on the crystal's structure and ground state.", "The spins lie 7.1 Å or more apart and hardly couple, so they would be paramagnetic at all but the lowest temperatures."]}}